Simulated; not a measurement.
{"formula": "Cs2BaBe2F8", "space_group": "R-3m", "property": "relaxed structure and formation energy", "method": {"name": "r²SCAN", "program": "dft", "known_error": "On oxides and halides in our tests, it missed measured formation enthalpies by 0.07 eV per atom and volumes by 1% on average. Its competing phases and elements may have used any of our builds. Put on one zero, their energies agreed within 0.13 meV per atom in nine of ten, but about one magnetic run in fifty ended in another state."}, "notes": ["A learned potential took the relaxation's first steps, and DFT finished it. No distortion of lower symmetry was looked for, except any that an order of spins or orbitals brings, so the crystal may be unstable against one.", "The hull is built from a list of measured and predicted phases of these elements, in the same method. Most of those were relaxed by a learned potential and then loosely by DFT, which in a few left the potential's cell as it was.", "A label such as F1 counts that element's sites, in the structure's order.", "The formation energy is relative to bcc Cs, bcc Ba, hcp Be and F₂ molecules.", "Our list of phases has no other structure of this formula, so none was compared.", "The gap of a halide in r²SCAN is typically 25 to 35% too narrow, by our tests."], "values": {"formation_energy_eV_per_atom": -3.58, "energy_above_hull_meV_per_atom": 22, "cohesive_energy_eV_per_atom": 4.97, "band_gap_eV": 8.18, "gap_is_direct": false, "least_direct_gap_eV": 8.22, "density_g_per_cm3": 4.4, "volume_Å3_per_atom": 16.64, "magnetic_order": "none", "dimensions_of_bonding": 3, "is_polar": false, "nearest_neighbours_Å": {"Be–F": 1.54, "Ba–F": 2.69, "Cs–F": 2.91}, "neighbours": {"Cs": "10 F (1 at 2.91, 6 at 3.02 and 3 at 3.28 Å)", "Ba": "12 F (6 at 2.69 and 6 at 3.29 Å)", "Be": "4 F (1 at 1.54 and 3 at 1.56 Å) [BeF₄ tetrahedron]", "F1": "1 Be at 1.54 Å, 1 Cs at 2.91 Å and 3 Ba at 3.29 Å", "F2": "1 Be at 1.56 Å, 1 Ba at 2.69 Å and 3 Cs (2 at 3.02 and 1 at 3.28 Å)"}, "shortest_distances_of_other_pairs_Å": {"Ba–Be": 3.6, "Cs–Be": 3.61, "Cs–Cs": 3.73}, "lowest_mixture_of_other_formulas": [{"formula": "Cs2BeF4", "space_group": "Pnma", "share_of_atoms": 0.538, "formation_energy_eV_per_atom": -3.312, "structure_is_from": "the Materials Project"}, {"formula": "BaBeF4", "space_group": "Pnma", "share_of_atoms": 0.462, "formation_energy_eV_per_atom": -3.941, "structure_is_from": "the Materials Project"}], "energy_above_that_mixture_meV_per_atom": 22}, "structure": {"cell": {"a": 5.693, "c": 23.122}, "sites": [["Cs", "6c", 0, 0, 0.2046], ["Ba", "3a", 0, 0, 0], ["Be", "6c", 0, 0, 0.397], ["F", "6c", 0, 0, 0.3305], ["F", "18h", 0.1494, 0.8506, 0.5805]], "relaxed_in": "r²SCAN", "before_relaxation": {"source": "a calculated one, made by putting other elements into a structure from the Materials Project or the Crystallography Open Database and relaxing it with the learned potential PET-OMat", "space_group": "R-3m", "cell": {"a": 5.806, "c": 23.636}, "sites": [["Cs", "6c", 0, 0, 0.2071], ["Ba", "3a", 0, 0, 0], ["Be", "6c", 0, 0, 0.3959], ["F", "6c", 0, 0, 0.33], ["F", "18h", 0.1487, 0.8513, 0.5819]]}}, "notes_on_the_results": {"notes": ["Through its 12 F, Ba shares edges with 6 Ba and 6 Be. Through its 4 F, Be shares edges with 3 Ba. That count leaves out Cs.", "No moments survive from a start with parallel spins.", "The band gap is indirect, from the zone-boundary point k = (0, 0, 1.5) to Γ. The least direct gap lies at Γ. Here k is in the reciprocal axes of the conventional cell."]}, "run_times": {"relaxation_and_ground_state": ["The learned potential PET-MAD, first guess at the structure, which DFT may not use (13 atoms): 21 s on 4 vCPUs (Intel Xeon).", "r²SCAN single point, 2 runs (13 atoms): 11 s (49 k-points, spin-polarised) and 12 s (196 k-points) on 4 vCPUs (Intel Xeon).", "r²SCAN relaxation (13 atoms, 49 k-points, 5 steps): 14 s on 4 vCPUs (Intel Xeon).", "r²SCAN single point with band energies, 2 runs (13 atoms, 49 k-points): 8 s (bands at 14 k-points) and 11 s (bands at 35 k-points) on 4 vCPUs (Intel Xeon).", "Together these used 5.1 vCPU-minutes."]}}